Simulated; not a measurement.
{"formula": "Sc3Ru3AlGe2", "space_group": "P-62m", "property": "Mössbauer parameters", "of": {"nucleus": "99Ru"}, "method": {"name": "r²SCAN", "program": "dft", "known_error": "In our tests its isomer shifts missed 11 measured ones by 0.06 mm/s on average, of a range of 1.9."}, "notes": ["The parameters are for atoms at rest. Velocities are for the γ ray of 89.4 keV. The coupling is eQVzz, for the excited level's tabulated quadrupole moment Q of +231 mb (Stone, IAEA, INDC(NDS)-0833, 2021).", "The isomer shift is against Ru metal, from the density at the nucleus by a straight line that is fitted to the measured shifts of 11 sites. Four of those are complex ions, which we calculated in salts of our own choice. We haven't compared this nucleus's calculated couplings with measured ones."], "values": {"sites": {"Ru": {"isomer_shift_mm_per_s": -0.33, "quadrupole_coupling_mm_per_s": 0.47, "Vzz_1e21_V_per_m2": 6.01, "asymmetry": 0.06, "Vzz_axis": "along c"}}}, "structure": {"cell": {"a": 7.021, "c": 3.381}, "sites": [["Sc", "3f", 0.3966, 0, 0], ["Ru", "3g", 0.7405, 0, 0.5], ["Al", "1a", 0, 0, 0], ["Ge", "2d", "1/3", "2/3", 0.5]], "relaxed_in": "r²SCAN", "starting_structure": "a guess, made by putting other elements into another crystal's structure, and relaxing or resizing it with learned potentials"}, "ground_state": {"method": "r²SCAN", "program": "dft", "energy_above_hull_meV_per_atom": 0, "magnetic_order": "none"}, "notes_on_the_results": {"notes": ["By Löwdin's projections, Ru's d orbitals hold 7.49 electrons, and dxy + dx²−y² − (dxz + dyz)/2 − dz² is −0.03, with z along the axis of Vzz. These counts move charge from anions to cations, so they compare only between sites with like neighbours, and to about 0.03 electron. A positive imbalance makes Vzz more positive, but uneven p orbitals, which aren't counted, often outweigh it."]}, "run_times": {"this_property": ["r²SCAN single point with electric field gradients (9 atoms, 3,456 k-points): 17 s on 16 vCPUs (AMD EPYC).", "r²SCAN single point with electric field gradients (9 atoms, 1,539 k-points): 25 s on 4 vCPUs (AMD EPYC).", "r²SCAN single point (9 atoms, 735 k-points): 19 s on 4 vCPUs (AMD EPYC).", "Together these used 7.5 vCPU-minutes."]}}